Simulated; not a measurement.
{"formula": "Cu2AuGa", "space_group": "Pmmn", "property": "surface energy and work function", "of": {"face": "(0 1 0)", "terminations": ["AuGa, with 2 Cu at 1.35 Å beneath it as cut", "2 Cu, with AuGa at 1.35 Å beneath it as cut"]}, "method": {"name": "r²SCAN on a slab", "program": "dft", "known_error": "In our r²SCAN tests, work functions were 0.2 eV too low on average and up to 0.7 (37 faces of 16 crystals), and five elements' mean surface energies within 21% of measurement; compounds' are untested."}, "notes": ["The surface stress is rough: in our test on one face of a metal, it went from 0.8 to 1.9 N/m with the mesh and the thickness.", "The cut breaks 19.6 Cu–Au (2.72 to 2.73 Å), 19.6 Cu–Ga (2.58 to 2.93 Å), 9.8 Au–Ga (2.71 Å) and 9.8 Cu–Cu (2.65 to 2.76 Å) bonds per nm², for the two new faces together.", "The slab's two sides differ, so its energy and stress are their means, and any pair of numbers is in the order of the terminations.", "The slab is bare and stoichiometric. A learned potential (PET-OMat) chose its cut and starting positions, from which r²SCAN relaxed it, with its middle held. A reconstruction may have been missed, and no other thickness was tried.", "The values leave out spin–orbit coupling."], "values": {"mean_surface_energy_J_per_m2": 1.15, "work_function_eV": [4.64, 4.5], "mean_tensile_surface_stress_averaged_over_directions_N_per_m": 0.9, "outer_atoms_move_out_from_slab_middle_A": [{"Au": -0.02, "Ga": -0.03}, {"Cu": -0.29}]}, "structure": {"origin_choice": 2, "cell": {"a": 4.28, "b": 5.405, "c": 4.773}, "sites": [["Cu", "4e", 0.25, 0.005, 0.1507], ["Au", "2a", 0.25, 0.25, 0.6498], ["Ga", "2b", 0.25, 0.75, 0.6928]], "relaxed_in": "r²SCAN", "starting_structure": "a calculated one from the Open Quantum Materials Database", "slab": {"atoms": 24, "thickness_A": 16.2, "surface_cell": {"a": 4.28, "b": 4.77, "gamma": 90.0}}}, "ground_state": {"method": "r²SCAN", "program": "dft", "energy_above_hull_meV_per_atom": 6, "magnetic_order": "none"}, "notes_on_the_results": {"notes": ["Another cut of this face gives 1.11 J/m².", "Another cut of this face gives 1.09 J/m²."]}, "run_times": {"this_property": ["The learned potential PET-OMat, first guess at the structure, which DFT may not use (8 atoms): 9 s on 4 vCPUs (AMD EPYC).", "The learned potential PET-OMat, screening and relaxations of candidate slabs, 3 runs (at most 112 atoms): from 22 s (1 face) to 1.8 min (12 faces) on 16 vCPUs (AMD EPYC), summing to 3.2 min.", "r²SCAN relaxation in a fixed cell, 5 runs (cell with vacuum): from 20 s (24 atoms, 63 k-points, 4 steps) to 2.6 min (48 atoms, 36 k-points, 5 steps) on 16 vCPUs (Intel Xeon), summing to 6.3 min.", "r²SCAN single point, 9 runs: from 13 s (8 atoms, 1,820 k-points) to 3.3 min (48 atoms, 78 k-points, cell with vacuum) on 16 vCPUs, summing to 8.0 min.", "Together these used 4.7 vCPU-hours.", "These runs were for 5 cuts of its faces together."]}}